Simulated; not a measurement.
{"formula": "GaAlSb2", "space_group": "R3m", "property": "vacancy", "of": {"defect": "Sb vacancy", "site": ["Sb", "3a", 0, 0, 0.6253], "charge": 0}, "method": {"name": "r²SCAN+rVV10 supercell, relaxed in a fixed cell", "program": "dft", "known_error": "In 25 pure metals the vacancy's energy was 0.3 eV from the measured one on average and up to 1.1 eV off, and five vacancies other than O's in compounds with a gap were 0.2 to 1.1 eV too low; no alloy or metallic compound was checked, and of magnetic compounds only two oxides, whose O vacancies were 0.3 and 0.9 eV too high."}, "notes": ["It is in a supercell of 64 atoms that repeats every 12.3 Å.", "In the compound the chemical potential of Sb is at most its element's, and wherever it is lower, the vacancy costs less by as much.", "Only the neutral defect was calculated, though in a crystal with a gap a charged one may cost less.", "An element's sites are numbered in the order in which the structure lists them.", "The values leave out spin–orbit coupling.", "The remaining notes are on the crystal's structure and ground state.", "Without spin–orbit coupling, a narrow gap in r²SCAN+rVV10 of a compound of Sb, Te, Hg or Tl can be too wide as well as too narrow.", "With spin–orbit coupling a gap in r²SCAN+rVV10 is usually too narrow, so it needn't be nearer the real one than the gap without."], "structure": {"cell": {"a": 4.338, "c": 21.234}, "sites": [["Ga", "3a", 0, 0, 0], ["Al", "3a", 0, 0, 0.4997], ["Sb", "3a", 0, 0, 0.1246], ["Sb", "3a", 0, 0, 0.6253]], "relaxed_in": "r²SCAN+rVV10", "starting_structure": "a calculated one from the Materials Project"}, "values": {"formation_energy_with_its_atom_put_in_its_element_eV": 3.58, "the_same_with_no_atom_moved_eV": 4.02, "element_as": "rhombohedral Sb (space group R-3m)", "change_of_net_moment_muB": null}, "ground_state": {"method": "r²SCAN+rVV10", "program": "dft", "energy_above_hull_meV_per_atom": 3, "magnetic_order": "none"}, "notes_on_the_results": {"notes": ["Of the sites that DFT relaxed, the cheapest is Sb2. The energy with no atom moved is rough, since it adds the gain by relaxing as found on the relaxation's coarser k-points.", "Relaxing moves the nearest atoms: 3 Ga by between 0.44 Å inwards and 0.44 Å outwards; 1 Al by 0.77 Å inwards. The distances that shorten by 0.4 Å or more, to under 3.6 Å, are 2 Al–Ga from 4.34 to 3.14 Å.", "It has no moment in this cell, where both spins share an odd number of electrons equally, though a lone vacancy would have at least one unpaired. The crystal's gap in r²SCAN+rVV10 is 0.70 eV, and the vacancy leaves 1.0 electrons in it, about 0.2 eV above the valence band (from 0.1 to 0.5 eV in this cell), and 1.0 empty states in it, about 0.2 eV above the valence band (from 0.1 to 0.5 eV in this cell).", "The final run's finer k-points raised the vacancy's energy by 0.11 eV, which is included. A learned potential (PET-OMat) gave DFT its first guesses. It also pushed the atoms around this vacancy to look for other minima, and the lowest that it reached in that way led DFT to the form that counts. Such a search can miss a still lower one. Also relaxed: Sb2 from its first guess, 0.11 eV higher (its largest move is Al's 0.59 Å and its highest filled level lies about 0.2 eV above the valence band); Sb1, 0.24 eV higher (its largest move is Al's 0.39 Å and its highest filled level lies about 0.2 eV above the valence band)."]}, "run_times": {"this_property": ["The learned potential PET-OMat, relaxations of a supercell with a vacancy (63 atoms, 2 defect positions): 45 s on 16 vCPUs (Intel Xeon).", "r²SCAN+rVV10 relaxation in a fixed cell, 10 runs (2×2×2 k-mesh): from 40 s (63 atoms, 6 steps) to 57 s (63 atoms, 5 steps) on 16 vCPUs (AMD EPYC), summing to 8.3 min.", "r²SCAN+rVV10 single point, 14 runs (63 atoms): from 19 s (2×2×2 k-mesh) to 1.9 min (3×3×3 k-mesh, spin-polarised) on 16 vCPUs, summing to 12 min.", "r²SCAN+rVV10 single point, 2 runs (4 atoms): 8 s (128 k-points) and 8 s (432 k-points) on 4 vCPUs (Intel Xeon).", "Together these used 5.6 vCPU-hours.", "Its runs, timed or not, include those on the perfect crystal, but not any shared ones behind its element's energy."]}}